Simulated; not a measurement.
{"formula": "YPS4", "space_group": "I4_1/acd", "property": "core-level binding energy in X-ray photoemission", "of": {"line": "S 2p3/2"}, "method": {"name": "HSE06 without the valence electrons' spin–orbit coupling, with a core electron taken out of one atom in a supercell of 48 atoms, and the valence electrons relaxed (ΔSCF)", "program": "dft", "known_error": "In our tests without moments, this calculation in HSE06 missed 25 measured lines of B to Ti by 0.45 eV on average, mostly on the low side."}, "notes": ["The hole leaves the supercell charged. The DFT code adds 0.37 eV for its periodic images, with the electrons' permittivity of 5.3 to 5.7 that it gives in r²SCAN.", "Counted from the valence band's top, an energy tells as much of that top as of the atom's charge, and a spectrum that is counted from the Fermi level would lie higher.", "The sites of S are numbered as the structure lists them, and a value without a site is the mean over its atoms.", "The energies are the calculation's own, with no measured line to set their scale. In the supercell, the DFT code's search for a lower state of the electrons was off. Satellites, vibrations and surfaces are left out.", "The remaining notes are on the crystal's structure and ground state.", "The gap in r²SCAN is typically 20 to 30% too narrow, by our tests."], "caution": "The crystal's structure or ground state is in some doubt; see the notes after the results.", "values": {"binding_energy_from_the_valence_band_top_eV": 160.32, "binding_energy_from_the_valence_band_top_by_site_eV": {"S1": 160.37, "S2": 160.28}, "counted_from": "the valence band's top"}, "structure": {"origin_choice": 2, "cell": {"a": 10.74, "c": 19.095}, "sites": [["Y", "8a", 0, 0.25, 0.375], ["Y", "8b", 0, 0.25, 0.125], ["P", "16e", 0.0377, 0, 0.25], ["S", "32g", 0.0661, 0.0043, 0.8391], ["S", "32g", 0.0882, 0.1133, 0.0034]], "relaxed_in": "r²SCAN", "starting_structure": "a measured one from the Crystallography Open Database"}, "ground_state": {"method": "r²SCAN", "program": "dft", "energy_above_hull_meV_per_atom": 0, "magnetic_order": "none"}, "notes_on_the_results": {"notes": ["The same calculation in plain r²SCAN gives a mean of 162.75 eV. Part of that difference is the core's own, and alike in all of the element's crystals.", "The remaining notes are on the crystal's structure and ground state.", "Only estimates put some other structures of this formula higher, so one may still be lower. They rest on stored DFT results in the DFT code's r²SCAN+rVV10, shifted by a fit to the scale of the DFT code's r²SCAN. Only the shift depends on structures that a learned potential relaxed."]}, "run_times": {"this_property": ["HSE06 single point (48 atoms, 9 k-points): 49 s on 16 vCPUs (AMD EPYC).", "r²SCAN DFPT permittivity and Born charges with their ground state (48 atoms, 16 k-points, further k-points of its own for the field's response): 44 s on 16 vCPUs (AMD EPYC).", "pydefect, image-charge correction: 1 s on 4 vCPUs (Intel Xeon).", "HSE06 ΔSCF core-level binding energy from a ground state and a spin-polarised core-hole run, 2 runs (48 atoms, 9 k-points): 45 to 50 min each on 32 vCPUs (AMD EPYC).", "r²SCAN single point (48 atoms, 9 k-points): 13 s on 4 vCPUs (AMD EPYC).", "r²SCAN ΔSCF core-level binding energy from a ground state and a spin-polarised core-hole run, 2 runs (48 atoms, 9 k-points): 62 to 64 s each on 16 vCPUs (AMD EPYC).", "Together these used 52 vCPU-hours."]}}